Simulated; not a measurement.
{"film": "amorphous InGaZnO₄ of low density (5.53 g/cm³)", "defect": "an oxygen vacancy", "method": "Plane-wave PAW DFT in VASP 6.6.1, with the potentials In_d, Ga_d_GW, Zn, O and H, at 450 eV, in a periodic amorphous cell of about 72 metal atoms, made self-consistent at the one k-point (¼, ¼, ¼). Each run begins with a rough one in PBEsol, which in a charged cell gives a BRMIX warning, as it starts from neutral atoms. Every run is a single point at a structure that r²SCAN relaxed in our DFT code, in a cell that a learned potential had quenched. A defect's structure is a minimum from a search about one site. It needn't be the lowest there, nor its charge the stable one. The cell has one defect for about 100 O, and a uniform background cancels any charge. Its O are matched to the perfect film's by the least movement, which also names any vacant site, and a distance from the defect is from the nearest of that site and its H. r²SCAN and LAK are meta-GGAs, and HSE06 is a screened hybrid. A quadrupole coupling, as NMR sees it, is C_Q = eQV_zz/h, where V_zz is the largest principal value in size of the electric field gradient at the nucleus, with the atoms at rest and no spin. η is that tensor's asymmetry, from 0 to 1, and near 1 the sign of C_Q means little. Q is 2.85783 for ²H, −25.58 for ¹⁷O, 772 for ¹¹⁵In, 107 for ⁷¹Ga and 122 for ⁶⁷Zn, in mb (Pyykkö, Mol. Phys. 116, 1328, 2018), the last good to 8%. The cores are frozen, so their polarisation is left out. The atoms described are any H, any hydroxyl's O, the nearest metal to any H on metal and, where electrons are trapped, the nearby metal or pair of metals whose spheres gain most s electrons in r²SCAN. Beside an H, those must also match the metals that hold the electrons in our DFT code. If that leaves no O or no metal, the most changed one is added, which is that within 4 Å whose 1s level the defect moves most, up or down. In, Ga and Zn count as bonded to O within 2.65, 2.35 and 2.5 Å, and to H within 2.45, 2.2 and 2.25, and H to O within 1.3.", "film's_making": "The film is modelled by 8 cubic, periodic and stoichiometric cells of 168 atoms, with no surface and no hydrogen of their own. A learned potential cooled each from a melt, at 10 K/ps from 1,900 to 700 K, in a swollen box that it then released, which left it less dense, with wider voids. r²SCAN relaxed the cells to zero pressure, though a cube keeps a shear stress of about 1 GPa, and aged them: it put a vacancy (neutral, and +2) or a proton at each O, or a hydride beside each metal atom, relaxed, undid that and relaxed again, and kept any form that was over 0.04 eV lower with no O–O or metal–metal bond. A wider search can still find lower ones. A sputtered or ALD film isn't made so, and its structure may differ.", "known_errors": "Against PySCF's r²SCAN with all electrons in 11 small molecules, the gradients at In, Ga and Zn were on average 10 to 12% too small with the usual potentials, and 2 to 4% with semicore ones, which free the next s and p shells. With either they were about 4% too small at O, and 3% too large at H. In four cells of amorphous InGaZnO₄, semicore potentials raised In's by 10%, Ga's by 9% and Zn's by 4%. No value here is corrected for that. In five defects' cells with the usual potentials, a cutoff of 600 eV or four k-points moved an element's in r²SCAN by under 1% on average. No larger cell was tried, and no second code has repeated a film.", "lab_check": "Against seven measured couplings of Zn, Ga and O in crystalline oxides and hydroxides, r²SCAN's median miss was 20%, which misses our bar of 15%, LAK's 20% and HSE06's 18%. r²SCAN's were 20 to 26% too small at three Ga, 43% at the one Zn, and up to 17% too large at three O. With semicore potentials, which we tried afterwards, its median miss was 18%. We found none at In or H, or in a film.", "series": "Quadrupole couplings: oxygen vacancies in amorphous InGaZnO₄ of low density (5.53 g/cm³)", "cell": {"name": "cell 5, site 152", "atoms_with_no_defect": "In24 Ga24 Zn24 O96", "side_Å": 13.09, "film's_density_g/cm³": 5.53}, "charge": "+2", "metals_about_the_vacant_site_in_the_perfect_film": "In2Zn2", "atoms_within_4_Å_of_the_defect_or_described_below,_by_their_numbers_in_this_cell,_xyz_in_Å": "the vacant site: 0.00 0.00 0.00; O 107: -0.10 -0.91 -1.49; In 1: 1.83 -0.38 -0.61; O 140: 1.55 1.57 0.33; Zn 60: -0.55 -2.43 -0.17; In 7: -1.56 -0.54 1.98; O 106: -2.38 -1.45 0.05; O 81: 2.41 -0.58 1.52; O 84: -0.37 -2.29 1.90; O 154: -0.20 0.55 3.01; O 119: 1.62 -2.64 -0.27; Zn 54: 0.60 3.04 -0.44; Zn 56: -2.79 -0.53 -1.61; O 142: -2.70 1.16 1.46; In 5: 1.56 1.51 2.54; O 76: 0.62 2.36 -2.28; O 115: -2.83 1.43 -1.56; Ga 38: -0.20 -1.91 -3.04; Ga 26: -2.75 2.33 0.10; O 164: -1.32 3.44 -0.31; In 9: 1.87 -2.63 1.90; In 6: -1.37 2.60 -2.70; O 126: 3.55 -0.19 -1.81", "about_this_form": ["The film doesn't go back once this defect is undone, so its changes include a lasting rearrangement."], "nuclei": [{"nucleus": "¹⁷O of atom 107", "is": "the most changed O within 4 Å", "neighbours_(and_how_many_O_each_metal_has)": "Ga at 1.85 Å (4 O), Zn at 2.06 Å (5 O), In at 2.18 Å (5 O)", "from_the_defect_Å": 1.74, "in_the_perfect_film": "Ga at 1.80 Å (4 O), Zn at 1.88 Å (4 O), Zn at 1.95 Å (5 O)", "moved_from_there_Å": 1.25, "in_the_perfect_film_in_r²SCAN": {"C_Q_MHz": 5.1, "η": 0.38}, "C_Q_MHz": {"r²SCAN": -4.16, "LAK": -3.95, "HSE06": -4.36}, "η": {"r²SCAN": 0.55, "LAK": 0.55, "HSE06": 0.53}}, {"nucleus": "¹¹⁵In of atom 7", "is": "the most changed metal within 4 Å", "neighbours": "O at 2.03, 2.11, 2.12, 2.28 and 2.32 Å; nearest metal Ga at 2.98 Å", "from_the_defect_Å": 2.58, "in_the_perfect_film": "O at 2.03, 2.09, 2.15, 2.15 and 2.27 Å; nearest metal Zn at 2.99 Å", "moved_from_there_Å": 0.67, "in_the_perfect_film_in_r²SCAN": {"C_Q_MHz": -244, "η": 0.35}, "C_Q_MHz": {"r²SCAN": 453, "LAK": 446, "HSE06": 474}, "η": {"r²SCAN": 0.07, "LAK": 0.06, "HSE06": 0.07}}], "other_atoms_within_4_Å": {"columns": "the atom (and its neighbours), its distance from the defect in Å, C_Q in MHz in the perfect film in r²SCAN, the same here in r²SCAN, LAK and HSE06, and η here in r²SCAN", "rows": ["In 1 (5 O) 1.96 -143 106 103 114 0.16", "O 140 (In2Zn2) 2.23 1.70 -2.44 -2.30 -2.56 0.27", "Zn 60 (5 O) 2.50 -18.6 -16.5 -16.7 -17.3 0.46", "O 106 (InGaZn2, was In2GaZn) 2.78 2.95 3.33 3.18 3.43 0.39", "O 81 (In4) 2.91 2.18 2.75 2.61 2.87 0.63", "O 84 (In3Zn, was In4) 3.00 1.68 3.60 3.41 3.81 0.45", "O 154 (In3) 3.07 4.06 4.96 4.51 5.23 0.50", "O 119 (In2GaZn) 3.11 -3.02 -3.26 -3.11 -3.35 0.63", "Zn 54 (4 O) 3.13 -20.7 -18.2 -18.4 -18.9 0.93", "Zn 56 (3 O, was 4 O) 3.27 36.0 41.9 42.9 42.3 0.14", "O 142 (InGa2) 3.28 5.66 5.86 5.45 6.05 0.60", "In 5 (6 O) 3.34 -289 -269 -267 -283 0.40", "O 76 (InGaZn) 3.34 4.50 -4.22 -3.94 -4.42 0.82", "O 115 (In2GaZn) 3.53 1.83 -1.60 -1.51 -1.62 0.89", "Ga 38 (4 O) 3.60 20.8 17.8 17.8 18.6 0.25", "Ga 26 (4 O) 3.61 16.7 13.8 13.9 14.6 0.97", "O 164 (InGaZn2, was GaZn2) 3.70 3.29 -3.08 -2.82 3.23 1.00", "In 9 (6 O) 3.74 142 208 205 218 0.39", "In 6 (6 O, was 5 O) 3.99 293 197 194 209 0.85", "O 126 (In2Ga) 3.99 6.02 5.98 5.57 6.26 0.47"]}, "run_times": ["r²SCAN ground state, with core levels and field gradients, in VASP, 2 runs (167 to 168 atoms): 539 to 653 s each on 16 vCPUs (Intel Xeon).", "LAK ground state, with core levels and field gradients, in VASP (167 atoms): 760 s on 16 vCPUs (Intel Xeon).", "HSE06 ground state, with core levels and field gradients, in VASP (167 atoms): 2,403 s on 16 vCPUs (Intel Xeon)."]}